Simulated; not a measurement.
{"formula": "Sr5Sn3", "space_group": "I4/mcm", "property": "shifts of the vibrations at Γ with pressure", "method": {"name": "harmonic modes at Γ, from force constants by perturbation theory in r²SCAN, in cells with 2% less and more volume, with the shape and atoms relaxed", "program": "The DFT code, with our own scripts for the modes and their slopes", "known_error": "In our only test on a metal, Sb, the slope was nearly twice the measured one, while in 14 insulators without moments, half of 62 measured slopes, all under 10 cm⁻¹ per GPa, were met within 0.4."}, "notes": ["A Grüneisen parameter is −d ln ν/d ln V, and a slope is that times the frequency over the bulk modulus, both at zero pressure and 0 K.", "Under 50 cm⁻¹ neither a Grüneisen parameter nor a slope counts as a value, since a small error in the forces can change them much.", "In our tests, two codes' Grüneisen parameters differed by up to 0.15 for lines above 170 cm⁻¹, and mostly by up to 0.4 for those from 90 to 150, and none under 90 was compared. For a line near 90 cm⁻¹ that pressure softens fast, they were −5.9 and −4.4.", "In our tests on 20 non-magnetic metals in r²SCAN, 1.5 times the k-points along each axis changed the highest line's Grüneisen parameter by 3% or less in 18, and by 10 and 14% in the other two.", "The k-points can move a metal's low modes far: in our tests a denser mesh raised one by half in one metal, and made a large imaginary one real in another.", "The values leave out spin–orbit coupling."], "caution": "Some of these results are doubtful; see the notes after them.", "structure": {"cell": {"a": 8.608, "c": 16.438}, "sites": [["Sr", "4c", 0, 0, 0], ["Sr", "16l", 0.1787, 0.6787, 0.1401], ["Sn", "4a", 0, 0, 0.25], ["Sn", "8h", 0.3803, 0.8803, 0]], "relaxed_in": "r²SCAN", "starting_structure": "a measured one from the Crystallography Open Database"}, "values": {"highest_mode_slope_cm-1_per_GPa": 5.6, "highest_mode_gruneisen_parameter": 1.0, "least_gruneisen_parameter_of_modes_from_50_cm-1": -0.1, "modes": [{"frequency_cm-1": 33, "symmetry": "A1u", "allowed_in": "neither Raman nor infrared", "gruneisen_parameter": null, "slope_cm-1_per_GPa": null, "kinetic_energy_and_motion": "Sr 100%"}, {"frequency_cm-1": 52, "symmetry": "A2u", "allowed_in": "infrared", "gruneisen_parameter": 2.6, "slope_cm-1_per_GPa": 4.8, "kinetic_energy_and_motion": "Sr 61%, Sn 39%"}, {"frequency_cm-1": 62, "symmetry": "Eg", "allowed_in": "Raman", "gruneisen_parameter": 0.7, "slope_cm-1_per_GPa": 1.6, "kinetic_energy_and_motion": "Sn 81%, Sr 19%"}, {"frequency_cm-1": 64, "symmetry": "A2g", "allowed_in": "neither Raman nor infrared", "gruneisen_parameter": 1.9, "slope_cm-1_per_GPa": 4.2, "kinetic_energy_and_motion": "Sn 99%"}, {"frequency_cm-1": 66, "symmetry": "B1u", "allowed_in": "neither Raman nor infrared", "gruneisen_parameter": -0.1, "slope_cm-1_per_GPa": -0.3, "kinetic_energy_and_motion": "Sn 64%, Sr 36%"}, {"frequency_cm-1": 67, "symmetry": "Eu", "allowed_in": "infrared", "gruneisen_parameter": 1.7, "slope_cm-1_per_GPa": 3.9, "kinetic_energy_and_motion": "Sn 67%, Sr 33%"}, {"frequency_cm-1": 73, "symmetry": "B1g", "allowed_in": "Raman", "gruneisen_parameter": 1.4, "slope_cm-1_per_GPa": 3.5, "kinetic_energy_and_motion": "Sr 95%"}, {"frequency_cm-1": 75, "symmetry": "Eu", "allowed_in": "infrared", "gruneisen_parameter": 1.0, "slope_cm-1_per_GPa": 2.7, "kinetic_energy_and_motion": "Sn 64%, Sr 36%"}, {"frequency_cm-1": 77, "symmetry": "B2u", "allowed_in": "neither Raman nor infrared", "gruneisen_parameter": 1.6, "slope_cm-1_per_GPa": 4.2, "kinetic_energy_and_motion": "Sr 100%"}, {"frequency_cm-1": 79, "symmetry": "Eg", "allowed_in": "Raman", "gruneisen_parameter": 1.1, "slope_cm-1_per_GPa": 3.2, "kinetic_energy_and_motion": "Sr 56%, Sn 44%"}, {"frequency_cm-1": 81, "symmetry": "Eg", "allowed_in": "Raman", "gruneisen_parameter": 1.5, "slope_cm-1_per_GPa": 4.4, "kinetic_energy_and_motion": "Sr 69%, Sn 31%"}, {"frequency_cm-1": 84, "symmetry": "Eu", "allowed_in": "infrared", "gruneisen_parameter": 1.6, "slope_cm-1_per_GPa": 4.8, "kinetic_energy_and_motion": "Sr 92%"}, {"frequency_cm-1": 85, "symmetry": "A2u", "allowed_in": "infrared", "gruneisen_parameter": 1.0, "slope_cm-1_per_GPa": 2.9, "kinetic_energy_and_motion": "Sn 54%, Sr 46%"}, {"frequency_cm-1": 85, "symmetry": "A2g", "allowed_in": "neither Raman nor infrared", "gruneisen_parameter": 0.9, "slope_cm-1_per_GPa": 2.8, "kinetic_energy_and_motion": "Sr 63%, Sn 37%"}, {"frequency_cm-1": 90, "symmetry": "Eu", "allowed_in": "infrared", "gruneisen_parameter": 1.0, "slope_cm-1_per_GPa": 3.3, "kinetic_energy_and_motion": "Sr 65%, Sn 35%"}, {"frequency_cm-1": 90, "symmetry": "A1g", "allowed_in": "Raman", "gruneisen_parameter": 1.0, "slope_cm-1_per_GPa": 3.2, "kinetic_energy_and_motion": "Sr 93%"}, {"frequency_cm-1": 93, "symmetry": "A2u", "allowed_in": "infrared", "gruneisen_parameter": 0.9, "slope_cm-1_per_GPa": 3.0, "kinetic_energy_and_motion": "Sr 86%"}, {"frequency_cm-1": 94, "symmetry": "B2g", "allowed_in": "Raman", "gruneisen_parameter": 0.7, "slope_cm-1_per_GPa": 2.3, "kinetic_energy_and_motion": "Sr 92%"}, {"frequency_cm-1": 94, "symmetry": "B1u", "allowed_in": "neither Raman nor infrared", "gruneisen_parameter": 1.3, "slope_cm-1_per_GPa": 4.2, "kinetic_energy_and_motion": "Sr 92%"}, {"frequency_cm-1": 96, "symmetry": "A2g", "allowed_in": "neither Raman nor infrared", "gruneisen_parameter": 1.7, "slope_cm-1_per_GPa": 5.9, "kinetic_energy_and_motion": "Sn 64%, Sr 36%"}, {"frequency_cm-1": 97, "symmetry": "Eg", "allowed_in": "Raman", "gruneisen_parameter": 1.6, "slope_cm-1_per_GPa": 5.3, "kinetic_energy_and_motion": "Sr 63%, Sn 37%"}, {"frequency_cm-1": 100, "symmetry": "B1g", "allowed_in": "Raman", "gruneisen_parameter": 1.2, "slope_cm-1_per_GPa": 4.3, "kinetic_energy_and_motion": "Sn 95%"}, {"frequency_cm-1": 102, "symmetry": "Eu", "allowed_in": "infrared", "gruneisen_parameter": 1.3, "slope_cm-1_per_GPa": 4.7, "kinetic_energy_and_motion": "Sr 57%, Sn 43%"}, {"frequency_cm-1": 112, "symmetry": "Eg", "allowed_in": "Raman", "gruneisen_parameter": 1.6, "slope_cm-1_per_GPa": 6.3, "kinetic_energy_and_motion": "Sr 92%"}, {"frequency_cm-1": 115, "symmetry": "B2g", "allowed_in": "Raman", "gruneisen_parameter": 1.1, "slope_cm-1_per_GPa": 4.6, "kinetic_energy_and_motion": "Sr 99%"}, {"frequency_cm-1": 116, "symmetry": "B1u", "allowed_in": "neither Raman nor infrared", "gruneisen_parameter": 1.5, "slope_cm-1_per_GPa": 6.0, "kinetic_energy_and_motion": "Sr 72%, Sn 28%"}, {"frequency_cm-1": 116, "symmetry": "A2u", "allowed_in": "infrared", "gruneisen_parameter": 1.3, "slope_cm-1_per_GPa": 5.2, "kinetic_energy_and_motion": "Sr 53%, Sn 47%"}, {"frequency_cm-1": 120, "symmetry": "A1u", "allowed_in": "neither Raman nor infrared", "gruneisen_parameter": 0.8, "slope_cm-1_per_GPa": 3.5, "kinetic_energy_and_motion": "Sr 100%"}, {"frequency_cm-1": 124, "symmetry": "A1g", "allowed_in": "Raman", "gruneisen_parameter": 0.7, "slope_cm-1_per_GPa": 3.2, "kinetic_energy_and_motion": "Sr 100%"}, {"frequency_cm-1": 134, "symmetry": "Eu", "allowed_in": "infrared", "gruneisen_parameter": 1.2, "slope_cm-1_per_GPa": 5.9, "kinetic_energy_and_motion": "Sr 82%, Sn 18%"}, {"frequency_cm-1": 137, "symmetry": "Eu", "allowed_in": "infrared", "gruneisen_parameter": 1.2, "slope_cm-1_per_GPa": 5.7, "kinetic_energy_and_motion": "Sr 80%, Sn 20%"}, {"frequency_cm-1": 164, "symmetry": "A1g", "allowed_in": "Raman", "gruneisen_parameter": 1.0, "slope_cm-1_per_GPa": 5.9, "kinetic_energy_and_motion": "Sn 93%"}, {"frequency_cm-1": 166, "symmetry": "B2g", "allowed_in": "Raman", "gruneisen_parameter": 1.0, "slope_cm-1_per_GPa": 5.6, "kinetic_energy_and_motion": "Sn 91%"}], "bulk_modulus_GPa": 28, "percent_change_of_axes_for_1_percent_of_volume": {"a": 0.27, "c": 0.47}}, "ground_state": {"method": "r²SCAN", "program": "dft", "energy_above_hull_meV_per_atom": 4, "magnetic_order": "none"}, "notes_on_the_results": {"notes": ["If it's really a metal, free electrons largely hide the infrared lines.", "A separate calculation of its harmonic spectrum, by frozen waves, found no imaginary mode at its own wavevectors.", "The remaining notes are on the crystal's structure and ground state.", "The ground state's bands, in r²SCAN, touch or overlap only slightly, and that functional can close a real gap.", "Spin–orbit coupling takes the ground state's density of states at the Fermi level from 0.17 to 0.12 per eV per atom."]}, "run_times": {"this_property": ["r²SCAN relaxation in a fixed cell, 5 runs (16 atoms, 147 k-points): from 17 s (2 steps) to 26 s (4 steps) on 16 vCPUs (AMD EPYC), summing to 1.8 min.", "r²SCAN DFPT Γ-point phonons with their ground state, 3 runs (16 atoms, 147 k-points): 21 to 23 min each on 16 vCPUs (AMD EPYC), summing to 64 min.", "Together these used 18 vCPU-hours."]}}